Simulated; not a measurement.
{"material": "β-Al₀.₂₅Ga₁.₇₅O₃/β-Al₀.₇₅In₀.₂₅GaO₃ on β-Al₀.₇₅In₀.₂₅GaO₃(001)", "family": "junctions of β-Ga₂O₃'s alloys", "design": {"substrate": "beta-Al0.75In0.25GaO3", "face": "001", "first": "beta-Al0.25Ga1.75O3", "second": "beta-Al0.75In0.25GaO3"}, "junction": "β-Al₀.₂₅Ga₁.₇₅O₃/β-Al₀.₇₅In₀.₂₅GaO₃ on β-Al₀.₇₅In₀.₂₅GaO₃(001)", "structure": "β-gallia", "substrate": "β-Al₀.₇₅In₀.₂₅GaO₃", "face": "(001)", "method": {"program": "dft", "version": "0.2.0 for most permittivities and relaxations of superlattices", "settings": "PAW at 520 eV. Each layer is relaxed in r²SCAN as a strained bulk crystal. Its band edges are those of a dielectric-dependent hybrid, which is PBE0 with its share of exact exchange set once to the inverse of the layer's electronic permittivity in r²SCAN. r²SCAN adds the shifts from a finer k-mesh and from spin–orbit coupling. The potentials at the atoms of an r²SCAN superlattice line up the two layers, whose middles are held while the interfaces relax, and the barriers are the mean of its two interfaces'."}, "check_against_measurements": {"summary": "The barrier for electrons was compared with 10 measured junctions of β-(Al,Ga)₂O₃ on β-Ga₂O₃ (Bhuiyan et al., 2020, 2021 and 2023; Wakabayashi et al., 2018), each a valence offset from photoemission plus measured gaps, with up to 52% Al, which was rounded to eighths. Its mean error was 0.07 eV in a value and 0.12 eV in a change between two junctions, but nine of the ten come from one laboratory and are uncertain by 0.15 to 0.2 eV, and four are on (100), which isn't offered here since its calculated value depends by up to 0.2 eV on where the alloy's cell is cut. The barrier for holes, on which the type of alignment rests, failed its check, and the face's effect, alloys with In or more Al, other substrates and the gaps are unchecked.", "properties": {"barrier for electrons": {"bar": "met", "least_change_taken_as_resolved": "0.2 eV"}}, "failed": {"barrier for holes": "an error in a change of 0.133 eV, against a bar of 0.06 and 0.125 for predicting no change"}}, "warnings": "An alloy is one small ordered cell, the interfaces are undoped, and the atoms don't vibrate. Whether a layer could be grown, or would relax its strain, separate or take another structure, is untested.", "definitions": "The barrier for electrons is the second layer's conduction edge less the first's, and that for holes is the first's valence edge less the second's. Of the four methods, the last is the result, and the only one that the check against measurements speaks of. The substrate only sets the lattice in the plane. Strain is positive under tension, against a lattice that in an alloy is interpolated linearly between calculated ones.", "barriers_from_the_first_layer_into_the_second_eV": {"r²SCAN": {"electrons": 0.244, "holes": -0.09}, "HSE06": {"electrons": 0.203, "holes": -0.083}, "dielectric-dependent hybrid": {"electrons": 0.255, "holes": 0.011}, "that hybrid with spin–orbit coupling": {"electrons": 0.255, "holes": 0.011}}, "calculated_alignment": "between straddling and staggered, as one barrier is under 0.1 eV", "layers": [{"material": "β-Al₀.₂₅Ga₁.₇₅O₃", "is_an_ordered_model_of_an_alloy": true, "strains_along_the_cell_vectors_in_the_plane_percent": [0.57, 0.46], "principal_strains_in_the_plane_percent": [0.46, 0.57], "strain_along_the_growth_percent": -0.34, "mean_bonds_A": {"Al–O": 1.949, "Ga–O": 1.999, "Ga–O in tetrahedra": 1.847}, "electronic_permittivity_r2scan": 3.67, "share_of_exact_exchange": 0.272, "orbitals_of_the_edges_r2scan": {"valence": {"O 2p": 0.985, "Ga 4p": 0.006, "Ga 3d": 0.006}, "conduction": {"O 2s": 0.313, "O 2p": 0.026, "Al 3s": 0.04, "Ga 4s": 0.609, "Ga 4p": 0.011}}, "gap_eV": {"r²SCAN": 3.144, "HSE06": 4.282, "dielectric-dependent hybrid": 5.229, "that hybrid with spin–orbit coupling": 5.229}, "structure_before_relaxing_A": {"symbols": ["O", "O", "O", "O", "O", "O", "O", "O", "O", "O", "O", "O", "Al", "Ga", "Ga", "Ga", "Ga", "Ga", "Ga", "Ga"], "cell": [[12.268, 0.0, 0.0], [0.0, 3.037, 0.0], [-1.379551, 0.0, 5.599645]], "positions": [[1.872469, 0.0, 0.615961], [8.006469, 1.5185, 0.615961], [5.730383, 0.0, 1.439109], [11.864383, 1.5185, 1.439109], [9.542772, 0.0, 2.447045], [3.408772, 1.5185, 2.447045], [1.345677, 0.0, 3.1526], [7.479677, 1.5185, 3.1526], [5.158066, 0.0, 4.160537], [-0.975934, 1.5185, 4.160537], [9.01598, 0.0, 4.983684], [2.88198, 1.5185, 4.983684], [7.663701, 0.0, 1.758289], [1.529701, 1.5185, 1.758289], [3.224748, 0.0, 3.841357], [9.358748, 1.5185, 3.841357], [10.881072, 0.0, 1.147927], [4.747072, 1.5185, 1.147927], [0.007377, 0.0, 4.451718], [6.141377, 1.5185, 4.451718]]}, "structure_after_relaxing_A": {"symbols": ["O", "O", "O", "O", "O", "O", "O", "O", "O", "O", "O", "O", "Al", "Ga", "Ga", "Ga", "Ga", "Ga", "Ga", "Ga"], "cell": [[12.268, 0.0, 0.0], [0.0, 3.037, 0.0], [-1.395763, 0.0, 5.598027]], "positions": [[1.845241, -0.0, 0.600649], [7.953171, 1.5185, 0.661242], [5.801619, 0.0, 1.458012], [11.8536, 1.5185, 1.433549], [9.471073, -0.0, 2.402189], [3.416036, 1.5185, 2.441536], [1.348644, 0.0, 3.158883], [7.462475, 1.5185, 3.118555], [5.161176, 0.0, 4.169501], [-1.017817, 1.5185, 4.14011], [8.98377, -0.0, 4.973777], [2.905385, 1.5185, 5.010088], [7.642572, -0.0, 1.764617], [1.514823, 1.5185, 1.756134], [3.250144, 0.0, 3.85209], [9.337247, 1.5185, 3.815885], [10.85557, -0.0, 1.146667], [4.797193, 1.5185, 1.179189], [-0.017519, -0.0, 4.429788], [6.157968, 1.5185, 4.467807]]}}, {"material": "β-Al₀.₇₅In₀.₂₅GaO₃", "is_an_ordered_model_of_an_alloy": true, "strains_along_the_cell_vectors_in_the_plane_percent": [0.0, 0.0], "principal_strains_in_the_plane_percent": [0.0, 0.0], "strain_along_the_growth_percent": 0.18, "mean_bonds_A": {"In–O": 2.134, "Al–O": 1.952, "Ga–O in tetrahedra": 1.848}, "electronic_permittivity_r2scan": 3.5, "share_of_exact_exchange": 0.286, "orbitals_of_the_edges_r2scan": {"valence": {"O 2p": 0.982, "Ga 3d": 0.009}, "conduction": {"O 2s": 0.293, "O 2p": 0.071, "In 5s": 0.152, "Al 3s": 0.125, "Ga 4s": 0.345, "Ga 4p": 0.008}}, "gap_eV": {"r²SCAN": 3.298, "HSE06": 4.402, "dielectric-dependent hybrid": 5.495, "that hybrid with spin–orbit coupling": 5.496}, "structure_before_relaxing_A": {"symbols": ["O", "O", "O", "O", "O", "O", "O", "O", "O", "O", "O", "O", "In", "Al", "Al", "Al", "Ga", "Ga", "Ga", "Ga"], "cell": [[12.268, 0.0, 0.0], [0.0, 3.037, 0.0], [-1.343098, 0.0, 5.632068]], "positions": [[1.876479, 0.0, 0.619527], [8.010479, 1.5185, 0.619527], [5.739752, 0.0, 1.447441], [11.873752, 1.5185, 1.447441], [9.558702, 0.0, 2.461214], [3.424702, 1.5185, 2.461214], [1.3662, 0.0, 3.170854], [7.5002, 1.5185, 3.170854], [5.18515, 0.0, 4.184626], [-0.94885, 1.5185, 4.184626], [9.048423, 0.0, 5.01254], [2.914423, 1.5185, 5.01254], [7.675147, 0.0, 1.768469], [1.541147, 1.5185, 1.768469], [3.249755, 0.0, 3.863598], [9.383755, 1.5185, 3.863598], [10.888545, 0.0, 1.154574], [4.754545, 1.5185, 1.154574], [0.036357, 0.0, 4.477494], [6.170357, 1.5185, 4.477494]]}, "structure_after_relaxing_A": {"symbols": ["O", "O", "O", "O", "O", "O", "O", "O", "O", "O", "O", "O", "In", "Al", "Al", "Al", "Ga", "Ga", "Ga", "Ga"], "cell": [[12.268, 0.0, 0.0], [0.0, 3.037, 0.0], [-1.369563, 0.0, 5.642331]], "positions": [[1.861829, 0.0, 0.683848], [8.062135, 1.5185, 0.451186], [5.5535, 0.0, 1.359284], [11.971689, 1.5185, 1.501123], [9.686109, 0.0, 2.592343], [3.311747, 1.5185, 2.449983], [1.364576, 0.0, 3.170517], [7.57182, 1.5185, 3.338657], [5.041604, 0.0, 4.09301], [-0.943006, 1.5185, 4.246213], [9.199362, 0.0, 5.063364], [2.867673, 1.5185, 4.898256], [7.639539, 0.0, 1.792389], [1.513563, 1.5185, 1.808799], [3.178093, 0.0, 3.793542], [9.477558, 1.5185, 3.965351], [10.966855, 0.0, 1.219566], [4.561281, 1.5185, 1.057844], [0.054026, 0.0, 4.528783], [6.044414, 1.5185, 4.409256]]}}], "superlattice": {"thicknesses_A": {"β-Al₀.₂₅Ga₁.₇₅O₃": 14.0, "β-Al₀.₇₅In₀.₂₅GaO₃": 14.1}, "atoms_held": [1, 4, 7, 10, 13, 16, 19, 21, 23, 25, 26, 28, 31, 34, 37, 39, 41, 44, 46, 48, 51, 53, 54, 56, 58, 60, 63, 66, 69, 72, 75, 78, 80, 82, 85, 88, 91, 93, 95, 98], "structure_before_relaxing_A": {"symbols": ["O", "O", "O", "O", "O", "O", "O", "O", "O", "O", "O", "O", "O", "O", "O", "O", "O", "O", "O", "O", "O", "O", "O", "O", "O", "O", "O", "O", "O", "O", "Al", "Al", "Al", "Ga", "Ga", "Ga", "Ga", "Ga", "Ga", "Ga", "Ga", "Ga", "Ga", "Ga", "Ga", "Ga", "Ga", "Ga", "Ga", "Ga", "O", "O", "O", "O", "O", "O", "O", "O", "O", "O", "O", "O", "O", "O", "O", "O", "O", "O", "O", "O", "O", "O", "O", "O", "O", "O", "O", "O", "O", "O", "In", "In", "Al", "Al", "Al", "Al", "Al", "Al", "Al", "Al", "Ga", "Ga", "Ga", "Ga", "Ga", "Ga", "Ga", "Ga", "Ga", "Ga"], "cell": [[12.268, 0.0, 0.0], [0.0, 3.037, 0.0], [5.354685, 0.0, 28.100895]], "positions": [[1.845241, 0.0, 0.600649], [12.717478, 0.0, 6.198676], [11.321715, 0.0, 11.796703], [7.953171, 1.5185, 0.661242], [6.557408, 1.5185, 6.259269], [5.161645, 1.5185, 11.857296], [5.801619, 0.0, 1.458012], [4.405856, 0.0, 7.056039], [3.010093, 0.0, 12.654066], [11.8536, 1.5185, 1.433549], [10.457837, 1.5185, 7.031576], [9.062074, 1.5185, 12.629603], [9.471073, 0.0, 2.402189], [8.07531, 0.0, 8.000216], [6.679547, 0.0, 13.598243], [3.416036, 1.5185, 2.441536], [2.020273, 1.5185, 8.039563], [12.89251, 1.5185, 13.63759], [1.348644, 0.0, 3.158883], [12.220881, 0.0, 8.75691], [7.462475, 1.5185, 3.118555], [6.066712, 1.5185, 8.716582], [5.161176, 0.0, 4.169501], [3.765413, 0.0, 9.767528], [11.250183, 1.5185, 4.14011], [9.85442, 1.5185, 9.738137], [8.98377, 0.0, 4.973777], [7.588007, 0.0, 10.571804], [2.905385, 1.5185, 5.010088], [13.777622, 1.5185, 10.608115], [7.642572, 0.0, 1.764617], [6.246809, 0.0, 7.362644], [4.851046, 0.0, 12.960671], [1.514823, 1.5185, 1.756134], [12.38706, 1.5185, 7.354161], [10.991297, 1.5185, 12.952188], [3.250144, 0.0, 3.85209], [1.854381, 0.0, 9.450117], [9.337247, 1.5185, 3.815885], [7.941484, 1.5185, 9.413912], [10.85557, 0.0, 1.146667], [9.459807, 0.0, 6.744694], [8.064044, 0.0, 12.342721], [4.797193, 1.5185, 1.179189], [3.40143, 1.5185, 6.777216], [14.273667, 1.5185, 12.375243], [12.250481, 0.0, 4.429788], [10.854718, 0.0, 10.027815], [6.157968, 1.5185, 4.467807], [4.762205, 1.5185, 10.065834], [9.95564, 0.0, 17.500081], [8.586077, 0.0, 23.142412], [3.887946, 1.5185, 17.267419], [14.786383, 1.5185, 22.90975], [13.647311, 0.0, 18.175517], [12.277748, 0.0, 23.817848], [7.7975, 1.5185, 18.317356], [6.427937, 1.5185, 23.959687], [5.51192, 0.0, 19.408576], [16.410357, 0.0, 25.050907], [11.405558, 1.5185, 19.266216], [10.035995, 1.5185, 24.908547], [10.82795, 0.0, 14.344419], [9.458387, 0.0, 19.98675], [8.088824, 0.0, 25.629081], [4.767194, 1.5185, 14.512559], [15.665631, 1.5185, 20.15489], [14.296068, 1.5185, 25.797221], [14.504978, 0.0, 15.266912], [13.135415, 0.0, 20.909243], [11.765852, 0.0, 26.551574], [8.520368, 1.5185, 15.420115], [7.150805, 1.5185, 21.062446], [5.781242, 1.5185, 26.704777], [6.394736, 0.0, 16.237266], [5.025173, 0.0, 21.879597], [15.92361, 0.0, 27.521928], [12.331047, 1.5185, 16.072158], [10.961484, 1.5185, 21.714489], [9.591921, 1.5185, 27.35682], [15.73335, 0.0, 18.608622], [14.363787, 0.0, 24.250953], [9.607374, 1.5185, 18.625032], [8.237811, 1.5185, 24.267363], [12.641467, 0.0, 14.967444], [11.271904, 0.0, 20.609775], [9.902341, 0.0, 26.252106], [6.672932, 1.5185, 15.139253], [5.303369, 1.5185, 20.781584], [16.201806, 1.5185, 26.423915], [6.792666, 0.0, 18.035799], [5.423103, 0.0, 23.67813], [12.655092, 1.5185, 17.874077], [11.285529, 1.5185, 23.516408], [9.5174, 0.0, 15.702685], [8.147837, 0.0, 21.345016], [6.778274, 0.0, 26.987347], [3.239788, 1.5185, 15.583158], [14.138225, 1.5185, 21.225489], [12.768662, 1.5185, 26.86782]]}, "structure_after_relaxing_A": {"symbols": ["O", "O", "O", "O", "O", "O", "O", "O", "O", "O", "O", "O", "O", "O", "O", "O", "O", "O", "O", "O", "O", "O", "O", "O", "O", "O", "O", "O", "O", "O", "Al", "Al", "Al", "Ga", "Ga", "Ga", "Ga", "Ga", "Ga", "Ga", "Ga", "Ga", "Ga", "Ga", "Ga", "Ga", "Ga", "Ga", "Ga", "Ga", "O", "O", "O", "O", "O", "O", "O", "O", "O", "O", "O", "O", "O", "O", "O", "O", "O", "O", "O", "O", "O", "O", "O", "O", "O", "O", "O", "O", "O", "O", "In", "In", "Al", "Al", "Al", "Al", "Al", "Al", "Al", "Al", "Ga", "Ga", "Ga", "Ga", "Ga", "Ga", "Ga", "Ga", "Ga", "Ga"], "cell": [[12.268, 0.0, 0.0], [0.0, 3.037, 0.0], [5.354685, 0.0, 28.100895]], "positions": [[1.872416, 0.0, 0.597354], [12.717478, 0.0, 6.198676], [11.31373, 0.0, 11.807531], [7.903825, 1.5185, 0.651262], [6.557408, 1.5185, 6.259269], [5.199964, 1.5185, 11.876855], [5.771967, 0.0, 1.418612], [4.405856, 0.0, 7.056039], [3.045083, 0.0, 12.682784], [11.865879, 1.5185, 1.466523], [10.457837, 1.5185, 7.031576], [9.056957, 1.5185, 12.642989], [9.45986, 0.0, 2.384933], [8.07531, 0.0, 8.000216], [6.71434, 0.0, 13.691359], [3.42039, 1.5185, 2.426593], [2.020273, 1.5185, 8.039563], [12.895376, 1.5185, 13.650337], [1.354606, 0.0, 3.163116], [12.220881, 0.0, 8.75691], [7.453477, 1.5185, 3.110794], [6.066712, 1.5185, 8.716582], [5.164439, 0.0, 4.164376], [3.765413, 0.0, 9.767528], [11.245346, 1.5185, 4.145543], [9.85442, 1.5185, 9.738137], [8.98377, 0.0, 4.973777], [7.591824, 0.0, 10.587129], [2.905385, 1.5185, 5.010088], [13.791972, 1.5185, 10.620713], [7.613771, 0.0, 1.764893], [6.246809, 0.0, 7.362644], [4.908392, 0.0, 12.997036], [1.522732, 1.5185, 1.755693], [12.38706, 1.5185, 7.354161], [10.977322, 1.5185, 12.964911], [3.253781, 0.0, 3.846461], [1.854381, 0.0, 9.450117], [9.335742, 1.5185, 3.809344], [7.941484, 1.5185, 9.413912], [10.873554, 0.0, 1.151659], [9.459807, 0.0, 6.744694], [8.053585, 0.0, 12.372019], [4.763116, 1.5185, 1.115951], [3.40143, 1.5185, 6.777216], [14.287921, 1.5185, 12.388374], [12.250481, 0.0, 4.429788], [10.85272, 0.0, 10.034747], [6.157968, 1.5185, 4.467807], [4.768242, 1.5185, 10.08101], [9.930768, 0.0, 17.484083], [8.586077, 0.0, 23.142412], [3.921979, 1.5185, 17.259947], [14.786383, 1.5185, 22.90975], [13.647311, 0.0, 18.175517], [12.270568, 0.0, 23.807083], [7.7975, 1.5185, 18.317356], [6.43677, 1.5185, 23.97442], [5.51192, 0.0, 19.408576], [16.391261, 0.0, 25.023773], [11.405558, 1.5185, 19.266216], [10.054591, 1.5185, 24.929755], [10.848273, 0.0, 14.381468], [9.458387, 0.0, 19.98675], [8.120087, 0.0, 25.647349], [4.750436, 1.5185, 14.362286], [15.665631, 1.5185, 20.15489], [14.279769, 1.5185, 25.81897], [14.54038, 0.0, 15.316828], [13.135415, 0.0, 20.909243], [11.827204, 0.0, 26.581416], [8.467348, 1.5185, 15.362741], [7.150805, 1.5185, 21.062446], [5.744779, 1.5185, 26.673597], [6.355814, 0.0, 16.205703], [5.025173, 0.0, 21.879597], [15.862938, 0.0, 27.463928], [12.344838, 1.5185, 16.080971], [10.961484, 1.5185, 21.714489], [9.696158, 1.5185, 27.418185], [15.73335, 0.0, 18.608622], [14.334027, 0.0, 24.25681], [9.607374, 1.5185, 18.625032], [8.259417, 1.5185, 24.276515], [12.687469, 0.0, 14.99464], [11.271904, 0.0, 20.609775], [9.955177, 0.0, 26.296779], [6.591856, 1.5185, 15.085551], [5.303369, 1.5185, 20.781584], [16.169902, 1.5185, 26.379136], [6.78222, 0.0, 18.014814], [5.423103, 0.0, 23.67813], [12.662243, 1.5185, 17.876973], [11.285529, 1.5185, 23.516408], [9.474803, 0.0, 15.688429], [8.147837, 0.0, 21.345016], [6.749563, 0.0, 26.925819], [3.302557, 1.5185, 15.551982], [14.138225, 1.5185, 21.225489], [12.805932, 1.5185, 26.983541]]}}, "run_times": ["r²SCAN relaxation of a strained layer in the DFT code, 2 runs (20 atoms): 44 to 50 s each on 16 vCPUs (AMD EPYC, Intel Xeon).", "r²SCAN bands and permittivity of a strained layer in the DFT code, 2 runs (20 atoms): 78 to 83 s each on 16 vCPUs (AMD EPYC).", "r²SCAN, HSE06, dielectric-dependent hybrid and spin–orbit levels of a strained layer in the DFT code, 2 runs (20 atoms): 73 to 171 s each on 16 vCPUs (AMD EPYC, Intel Xeon).", "r²SCAN relaxation of the superlattice (100 atoms): 105 s on 16 vCPUs (Intel Xeon)."]}